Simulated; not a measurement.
{"formula": "CoNi7Si8", "space_group": "P-1", "property": "relaxed structure and formation energy", "method": {"name": "r²SCAN", "program": "dft", "known_error": "On alloys and other crystals with few anions or none in our tests, it missed measured formation enthalpies by 0.05 eV per atom and volumes by 1.5% on average. Its competing phases and elements may have used one too. Put on one zero, their energies agreed within 0.13 meV per atom in nine of ten, but about one magnetic run in fifty ended in another state."}, "notes": ["A learned potential took the relaxation's first steps, and DFT finished it. No distortion of lower symmetry was looked for, except any that an order of spins or orbitals brings, so the crystal may be unstable against one.", "The hull is built from a list of measured and predicted phases of these elements, in the same method. Most of those were relaxed by a learned potential and then loosely by DFT, which in a few left the potential's cell as it was.", "In our tests the cohesive energies of 22 transition metals missed by 0.4 eV per atom on average, and a compound carries its elements' errors in proportion.", "The states at the Fermi level are averaged over about 0.1 eV.", "A label such as Ni1 counts that element's sites, in the structure's order.", "The formation energy is relative to ferromagnetic fcc Co (lower in r²SCAN than its usual form), ferromagnetic fcc Ni and diamond Si.", "Our list of phases has no other structure of this formula, so none was compared.", "r²SCAN puts the magnetic metals Cr, Fe and Co too low in energy beside many of their compounds, so one that has been made can seem unstable, most of all where that element is among its competing phases. In our tests, the formation energies of CoSb, Co₂P, Zr₂Co, HfCo₂, FeGe, FeSi and Cr₃Si lay about 0.1 to 0.2 eV per atom above measured ones, but those of Pt's alloys with Cr or Fe (CrPt₃, FePt, FePt₃ and Fe₃Pt) lay about as far below."], "structure": {"cell": {"a": 7.584, "b": 7.594, "c": 8.358, "alpha": 114.41, "beta": 114.36, "gamma": 95.2}, "sites": [["Co", "2i", 0.0947, 0.2865, 0.374], ["Ni", "2i", 0.0367, 0.3459, 0.8735], ["Ni", "2i", 0.1533, 0.9639, 0.1242], ["Ni", "2i", 0.2126, 0.9029, 0.6225], ["Ni", "2i", 0.2856, 0.5969, 0.3752], ["Ni", "2i", 0.3476, 0.5366, 0.8774], ["Ni", "2i", 0.4047, 0.2145, 0.6269], ["Ni", "2i", 0.4658, 0.1552, 0.1263], ["Si", "2i", 0.0152, 0.4361, 0.6228], ["Si", "2i", 0.0686, 0.9912, 0.3747], ["Si", "2i", 0.1823, 0.265, 0.1284], ["Si", "2i", 0.2335, 0.8173, 0.873], ["Si", "2i", 0.262, 0.6828, 0.1252], ["Si", "2i", 0.3176, 0.2359, 0.8755], ["Si", "2i", 0.4259, 0.51, 0.6218], ["Si", "2i", 0.4865, 0.0684, 0.3751]], "relaxed_in": "r²SCAN", "before_relaxation": {"source": "an ordered model of a disordered alloy, made by putting other elements into a structure from the Materials Project or the Crystallography Open Database and relaxing it with the learned potential PET-OMat", "space_group": "P-1", "cell": {"a": 7.794, "b": 7.802, "c": 8.275, "alpha": 115.63, "beta": 115.57, "gamma": 94.75}, "sites": [["Co", "2i", 0.0929, 0.2847, 0.3712], ["Ni", "2i", 0.0352, 0.3442, 0.8721], ["Ni", "2i", 0.1525, 0.9622, 0.1209], ["Ni", "2i", 0.2119, 0.9027, 0.6206], ["Ni", "2i", 0.2863, 0.5979, 0.377], ["Ni", "2i", 0.3475, 0.5367, 0.8786], ["Ni", "2i", 0.4052, 0.2152, 0.6286], ["Ni", "2i", 0.4671, 0.1562, 0.1286], ["Si", "2i", 0.0106, 0.4386, 0.623], ["Si", "2i", 0.0647, 0.9962, 0.3739], ["Si", "2i", 0.1878, 0.2612, 0.1291], ["Si", "2i", 0.2399, 0.8134, 0.8729], ["Si", "2i", 0.2568, 0.6859, 0.1248], ["Si", "2i", 0.3136, 0.2402, 0.8764], ["Si", "2i", 0.4297, 0.504, 0.6209], ["Si", "2i", 0.4903, 0.0636, 0.375]]}}, "values": {"formation_energy_eV_per_atom": -0.474, "energy_above_hull_meV_per_atom": 2, "cohesive_energy_eV_per_atom": 5.14, "band_gap_eV": 0.0, "states_at_fermi_level_per_eV_per_atom": 0.24, "unenhanced_sommerfeld_coefficient_mJ_per_K2_per_mol_of_atoms": 0.56, "density_g_per_cm3": 6.08, "volume_Å3_per_atom": 11.85, "magnetic_order": "none", "dimensions_of_bonding": 3, "is_polar": false, "nearest_neighbours_Å": {"Co–Si": 2.24, "Ni–Si": 2.25}, "neighbours": {"Co": "6 Si at 2.24 to 2.36 Å and 4 Ni at 2.64 to 2.72 Å", "Ni1, Ni5 and Ni7": "6 Si at 2.26 to 2.41 Å and 4 Ni at 2.63 to 2.72 Å", "Ni2, Ni3, Ni4 and Ni6": "6 Si at 2.25 to 2.40 Å, 3 Ni at 2.64 to 2.70 Å and 1 Co at 2.64 to 2.72 Å", "Si1": "2 Co at 2.28 and 2.33 Å, 4 Ni at 2.28 to 2.41 Å and 2 Si at 2.55 and 2.60 Å", "Si2, Si3, Si4 and Si7": "1 Co at 2.24 to 2.36 Å, 5 Ni at 2.25 to 2.40 Å and 2 Si at 2.60 to 2.67 Å", "Si5, Si6 and Si8": "6 Ni at 2.26 to 2.38 Å and 2 Si at 2.63 to 2.65 Å"}, "shortest_distances_of_other_pairs_Å": {"Co–Co": 3.83}, "lowest_mixture_of_other_formulas": [{"formula": "NiSi", "space_group": "Pnma", "share_of_atoms": 0.875, "formation_energy_eV_per_atom": -0.475, "structure_is_from": "the Materials Project"}, {"formula": "CoSi", "space_group": "P2_13", "share_of_atoms": 0.125, "formation_energy_eV_per_atom": -0.479, "structure_is_from": "the Materials Project"}], "energy_above_that_mixture_meV_per_atom": 2}, "notes_on_the_results": {"notes": ["No lower state came from starting with parallel or opposed spins."]}, "run_times": {"relaxation_and_ground_state": ["The learned potential PET-OMat, first guess at the structure, which DFT may not use (32 atoms): 10 s on 4 vCPUs (Intel Xeon).", "r²SCAN single point, 8 runs (32 atoms): from 34 s (100 k-points, light settings) to 3.9 min (100 k-points, spin-polarised, light settings) on 4 vCPUs, summing to 16 min.", "r²SCAN single point (32 atoms, 294 k-points): 5 s on one H100 GPU.", "r²SCAN single point, 4 runs (64 atoms, 48 k-points, spin-polarised, light settings): 67 s to 1.7 min each on 16 vCPUs, summing to 5.8 min.", "r²SCAN relaxation (32 atoms, 5×5×5 k-mesh, 8 steps): 2.2 min on 16 vCPUs (Intel Xeon).", "r²SCAN relaxation (32 atoms, 294 k-points, 5 steps): 7 s on one H100 GPU.", "r²SCAN single point with band energies (32 atoms, 150 k-points, bands at 373 k-points): 6 s on one H100 GPU.", "Together these used 3.2 vCPU-hours and 18 s of an H100."]}}